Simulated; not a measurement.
{"formula": "RuPdSb6", "space_group": "C2/m", "property": "relaxed structure and formation energy", "method": {"name": "r²SCAN+rVV10", "program": "dft"}, "notes": ["A learned potential took the relaxation's first steps, and DFT finished it. No distortion of lower symmetry was looked for, except any that an order of spins or orbitals brings, so the crystal may be unstable against one.", "The values with spin–orbit coupling rest on a further run, with no atom moved. All the others leave it out.", "The hull is built from a list of measured and predicted phases of these elements, in the same method. Most of those were relaxed by a learned potential and then loosely by DFT, which in a few left the potential's cell as it was.", "In our tests the cohesive energies of 22 transition metals missed by 0.4 eV per atom on average, and a compound carries its elements' errors in proportion.", "A label such as Sb1 counts that element's sites, in the structure's order.", "Our list of phases has no other structure of this formula, so none was compared."], "caution": "Some of these results are doubtful; see the notes after them.", "values": {"formation_energy_eV_per_atom": -0.277, "energy_above_hull_meV_per_atom": 0, "cohesive_energy_eV_per_atom": 3.77, "band_gap_eV": 0.0, "states_at_fermi_level_per_eV_per_atom": 0.014, "unenhanced_sommerfeld_coefficient_mJ_per_K2_per_mol_of_atoms": 0.03, "density_g_per_cm3": 7.67, "volume_Å3_per_atom": 25.38, "magnetic_order": "none", "formation_energy_with_spin_orbit_eV_per_atom": -0.273, "band_gap_with_spin_orbit_eV": 0.0, "states_at_fermi_level_with_spin_orbit_per_eV_per_atom": 0.014, "dimensions_of_bonding": 3, "is_polar": false, "nearest_neighbours_Å": {"Ru–Sb": 2.6, "Pd–Sb": 2.66}, "neighbours": {"Ru": "6 Sb (4 at 2.60 and 2 at 2.61 Å) [octahedron, angles 85 to 95°]", "Pd": "6 Sb (2 at 2.66, 2 at 2.67 and 2 at 2.68 Å) [octahedron, angles 83 to 97°]", "Sb1": "2 Pd at 2.66 Å and 2 Sb at 2.87 and 2.99 Å", "Sb2": "2 Ru at 2.61 Å (127° apart) and 2 Sb at 2.87 and 2.99 Å", "Sb3": "1 Ru at 2.60 Å, 1 Pd at 2.68 Å and 2 Sb at 2.87 and 2.97 Å", "Sb4": "1 Ru at 2.60 Å, 1 Pd at 2.67 Å and 2 Sb at 2.87 and 2.97 Å"}, "lowest_mixture_of_other_formulas": [{"formula": "PdSb2", "space_group": "Pa-3", "share_of_atoms": 0.375, "formation_energy_eV_per_atom": -0.353, "structure_is_from": "the Materials Project"}, {"formula": "RuSb2", "space_group": "Pnnm", "share_of_atoms": 0.375, "formation_energy_eV_per_atom": -0.296, "structure_is_from": "the Materials Project"}, {"formula": "Sb", "share_of_atoms": 0.25}], "energy_above_that_mixture_meV_per_atom": -34}, "structure": {"cell": {"a": 13.205, "b": 9.329, "c": 9.325, "beta": 135.01}, "sites": [["Ru", "4e", 0.25, 0.25, 0], ["Pd", "4f", 0.25, 0.25, 0.5], ["Sb", "4i", 0.1519, 0, 0.3044], ["Sb", "4i", 0.168, 0, 0.0129], ["Sb", "8j", 0.0045, 0.3459, 0.8452], ["Sb", "8j", 0.1535, 0.1594, 0.6578]], "relaxed_in": "r²SCAN+rVV10", "before_relaxation": {"source": "a calculated one from the Alexandria database", "space_group": "C2/m", "cell": {"a": 13.333, "b": 9.424, "c": 9.423, "beta": 134.97}, "sites": [["Ru", "4e", 0.25, 0.25, 0], ["Pd", "4f", 0.25, 0.25, 0.5], ["Sb", "4i", 0.1509, 0, 0.304], ["Sb", "4i", 0.1685, 0, 0.0125], ["Sb", "8j", 0.0048, 0.345, 0.8458], ["Sb", "8j", 0.1544, 0.1591, 0.6591]]}}, "notes_on_the_results": {"notes": ["The states at the Fermi level are averaged over about 0.1 eV. The mesh of k-points doesn't resolve so few, so they and the Sommerfeld coefficient are only rough.", "The formation energy is relative to hcp Ru, fcc Pd (ferromagnetic in r²SCAN+rVV10, unlike the real metal; the moments lower that metal by about 10 meV per Pd atom) and rhombohedral Sb.", "The relaxed crystal is itself among the listed phases, one from Alexandria.", "No moments survive from a start with parallel spins.", "It has no gap, as the valence and conduction bands overlap, by at least 0.07 eV.", "With spin–orbit coupling it has no gap, as the valence and conduction bands overlap by at least 0.05 eV. Without it there is none, as they overlap by at least 0.07 eV. The two overlaps come from different k-points, so a change in them needn't all be the coupling's.", "Its bands, in r²SCAN+rVV10, touch or overlap only slightly, and that functional can close a real gap."], "on_the_method": {"known_error": "On compounds with a large volume per atom in our tests, it missed measured formation enthalpies by 0.06 eV per atom and volumes by 1.7% on average. Its competing phases and elements may have used any of our builds. Put on one zero, their energies agreed within 0.13 meV per atom in nine of ten, but about one magnetic run in fifty ended in another state."}}, "run_times": {"relaxation_and_ground_state": ["The learned potential PET-MAD, first guess at the structure, which DFT may not use (16 atoms): 11 s on 4 vCPUs (AMD EPYC).", "r²SCAN+rVV10 single point, 4 runs (16 atoms): from 6 s (105 k-points, light settings) to 17 s (6×6×6 k-mesh) on 16 vCPUs (AMD EPYC), summing to 48 s.", "r²SCAN+rVV10 relaxation, 2 runs (16 atoms): 17 s (45 k-points, 6 steps) and 26 s (105 k-points, 2 steps) on 16 vCPUs.", "r²SCAN+rVV10 single point with band energies, 3 runs (16 atoms, 105 k-points): from 19 s (bands at 35 k-points) to 30 s (bands at 171 k-points) on 16 vCPUs, summing to 69 s.", "r²SCAN+rVV10 single point with density of states (16 atoms, 60 k-points, 480-point k-mesh for the density of states): 28 s on 16 vCPUs (AMD EPYC).", "r²SCAN+rVV10+SOC single point with density of states (16 atoms, 60 k-points, 480-point k-mesh for the density of states): 11 min on 16 vCPUs (AMD EPYC).", "r²SCAN+rVV10+SOC single point with band energies (16 atoms, 60 k-points, bands at 14 k-points): 20 s on 16 vCPUs (AMD EPYC).", "Together these used 4.0 vCPU-hours."]}}